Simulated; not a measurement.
{"formula": "CoRhF6", "space_group": "C2", "property": "electric field gradients and quadrupole couplings", "method": {"name": "r²SCAN+U (U = 2.3 eV on Co)", "program": "dft", "known_error": "In our tests on 74 crystals, none a known magnet or with a U, 83 quadrupole couplings lay typically 10% from the measured ones, but small ones can be far off, and in four salts with nearly degenerate d orbitals Fe's Mössbauer splittings were mostly 1.6 to 3 times too large."}, "notes": ["The gradients are for atoms at rest. Vzz is the tensor's principal value of largest size. A coupling is the size of eQVzz/h, for the isotope's tabulated quadrupole moment Q (Stone, IAEA, INDC(NDS)-0833, 2021). A site's number counts its element's sites in the structure's order.", "The gradients are those of the magnetic state, whose order, uneven filling of the orbitals or slight distortion can give a site a gradient or an asymmetry that the structure's symmetry forbids. Where it makes a site's atoms differ, the largest is given. An NQR line leaves out the hyperfine field of that order, which would split it.", "The remaining notes are on the crystal's structure and ground state.", "The crystal's structure is within 0.1 Å of space group P312.", "r²SCAN+U can choose the wrong magnetic order, or give one to a crystal that really has none.", "With a U, an order of the d orbitals can distort a crystal far more than it really does."], "caution": "The crystal's structure or ground state is in some doubt; see the notes after the results.", "values": {"sites": {"Co": {"Vzz_1e21_V_per_m2": 8.36, "asymmetry": 0.12, "Vzz_axis": "at 55° to its shortest bond (to F)", "isotope": "59Co", "quadrupole_coupling_size_MHz": 84.9, "highest_NQR_line_MHz": 18.2}, "Rh": {"Vzz_1e21_V_per_m2": -20.9, "asymmetry": 0.37}, "F1": {"Vzz_1e21_V_per_m2": 17.1, "asymmetry": 0.14}, "F2": {"Vzz_1e21_V_per_m2": 17.3, "asymmetry": 0.34}, "F3": {"Vzz_1e21_V_per_m2": 18.5, "asymmetry": 0.24}}}, "structure": {"cell": {"a": 4.835, "b": 8.394, "c": 4.635, "beta": 90.15}, "sites": [["Co", "2a", 0, 0, 0], ["Rh", "2b", 0, 0.6669, 0.5], ["F", "4c", 0.1551, 0.829, 0.2585], ["F", "4c", 0.1587, 0.508, 0.2545], ["F", "4c", 0.1741, 0.167, 0.2508]], "relaxed_in": "r²SCAN+U (U = 2.3 eV on Co)", "starting_structure": "a calculated one from the Alexandria database"}, "ground_state": {"method": "r²SCAN+U", "program": "dft", "energy_above_hull_meV_per_atom": 10, "magnetic_order": "ferromagnetic"}, "notes_on_the_results": {"notes": ["By Löwdin's projections, Co's d orbitals hold 7.08 electrons, and dxy + dx²−y² − (dxz + dyz)/2 − dz² is +0.30, with z along the axis of Vzz. These counts move charge from anions to cations, so they compare only between sites with like neighbours, and to about 0.03 electron. A positive imbalance makes Vzz more positive, but uneven p orbitals, which aren't counted, often outweigh it.", "The remaining notes are on the crystal's structure and ground state.", "The crystal's relaxation began in space group P312 with 8 atoms in the primitive cell, and didn't keep that symmetry.", "Another structure of this formula, one built by analogy with a form of NiRhF₆, in space group P-1, lies 8 meV per atom below the crystal.", "The electrons with a U may settle in several states, and this is the lowest that a search found in this cell.", "The crystal has moments on Rh, which has no U, and in our tests on such compounds so narrow a gap in r²SCAN+U was typically a seventh of HSE06's.", "The ground state leaves out spin–orbit coupling, which is strong on Rh, and can change or remove the moments, and with them the order and any gap."]}, "run_times": {"this_property": ["r²SCAN+U single point with electric field gradients (16 atoms, 192 k-points, spin-polarised): 39 s on 16 vCPUs (AMD EPYC).", "r²SCAN+U single point (16 atoms, 192 k-points, spin-polarised): 40 s on 16 vCPUs (AMD EPYC).", "Together these used 21 vCPU-minutes."]}}